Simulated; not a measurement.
{"formula": "BiIn2Te4", "space_group": "P4/nnc", "property": "surface energy and band edges", "of": {"face": "(1 0 0)", "termination": "Te, with Te at 0.14 Å and BiIn2 at 1.60 Å beneath it as cut"}, "method": {"name": "r²SCAN+rVV10 on a slab, with HSE06 for the band edges that are marked so", "program": "dft", "known_error": "In our tests on ten faces, ionisation energies were on average 0.4 eV off in HSE06 and 0.8 in r²SCAN, and up to 1.1 and 1.7 too low (MgO), and seven faces' affinities 0.3 and 0.4 eV off on average, and up to 0.9 and 1.2; the surface energy is untested."}, "notes": ["The cut breaks 3.3 Bi–Te (3.17 Å) bonds per nm², for the two new faces together.", "The slab is bare and stoichiometric. A learned potential (PET-OMat) chose its cut and starting positions, from which r²SCAN+rVV10 relaxed it, with its middle held. A reconstruction may have been missed.", "The remaining notes are on the crystal's structure and ground state.", "Without spin–orbit coupling, the gap in r²SCAN+rVV10 of a compound of Pb, Bi or Po can be far wider than the real one, as it is in PbTe and Bi₂Te₃.", "With spin–orbit coupling a gap in r²SCAN+rVV10 is usually too narrow, so it needn't be nearer the real one than the gap without."], "caution": "The crystal's structure or ground state is in some doubt; see the notes after the results.", "values": {"surface_energy_J_per_m2": 0.31, "ionisation_energy_eV": 5.71, "electron_affinity_eV": 4.49, "ionisation_energy_hse06_eV": 5.88, "electron_affinity_hse06_eV": 4.34, "gap_at_face_eV": 1.21, "tensile_surface_stress_averaged_over_directions_N_per_m": 0.1, "outer_atoms_move_out_from_slab_middle_A": {"Te": -0.21}}, "structure": {"origin_choice": 2, "cell": {"a": 8.384, "c": 14.371}, "sites": [["Bi", "4e", 0.25, 0.25, 0.1386], ["In", "4c", 0.25, 0.75, 0.75], ["In", "4d", 0.25, 0.75, 0], ["Te", "16k", 0.0588, 0.5751, 0.1258]], "relaxed_in": "r²SCAN+rVV10", "starting_structure": "a guess, made by putting other elements into another crystal's structure, and relaxing or resizing it with learned potentials", "slab": {"atoms": 84, "thickness_A": 25.2, "surface_cell": {"a": 8.38, "b": 14.37, "gamma": 90.0}}}, "ground_state": {"method": "r²SCAN+rVV10", "program": "dft", "energy_above_hull_meV_per_atom": 0, "magnetic_order": "none"}, "notes_on_the_results": {"notes": ["The values leave out spin–orbit coupling, which takes the crystal's gap from 1.21 to 0.99 eV, and can move both band edges.", "The remaining notes are on the crystal's structure and ground state.", "The ground state's band edges weren't searched for again with spin–orbit coupling, so its gap with that may be too wide."]}, "run_times": {"this_property": ["The learned potential PET-OMat, first guess at the structure, which DFT may not use (28 atoms): 15 s on 4 vCPUs (AMD EPYC).", "The learned potential PET-OMat, screening and relaxations of candidate slabs, 4 runs: from 2.6 min (at most 128 atoms, 1 face) to 10 min (at most 128 atoms, 13 faces) on 16 vCPUs (AMD EPYC), summing to 19 min.", "r²SCAN+rVV10 relaxation in a fixed cell, 6 runs (cell with vacuum): from 41 s (56 atoms, 2 k-points, 6 steps) to 2.0 min (84 atoms, 4 k-points, 8 steps) on 16 vCPUs (AMD EPYC), summing to 7.6 min.", "r²SCAN+rVV10 single point, 9 runs (cell with vacuum): from 21 s (56 atoms, 2 k-points) to 1.8 min (84 atoms, 6 k-points) on 16 vCPUs (AMD EPYC), summing to 7.3 min.", "r²SCAN+rVV10 single point, 3 runs (28 atoms): from 14 s (18 k-points) to 25 s (20 k-points) on 4 vCPUs (AMD EPYC), summing to 60 s.", "r²SCAN+rVV10 single point with band energies, 3 runs (84 atoms, cell with vacuum): from 3.5 min (4 k-points, bands at 14 k-points) to 4.9 min (6 k-points, bands at 17 k-points) on 16 vCPUs (AMD EPYC), summing to 12 min.", "r²SCAN+rVV10 single point with band energies, 2 runs (28 atoms, bands at 1 k-point): 27 s (8 k-points) and 31 s (18 k-points) on 4 vCPUs (AMD EPYC).", "HSE06 single point with band energies (28 atoms, 8 k-points, bands at 1 k-point): 34 s on 32 vCPUs (AMD EPYC).", "HSE06 single point, 3 runs (56 atoms, 2 k-points, cell with vacuum): 2.2 to 2.8 min each on 16 vCPUs (AMD EPYC), summing to 7.5 min.", "Together these used 15 vCPU-hours.", "These runs were for 3 cuts of its faces together."]}}